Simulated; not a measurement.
{"formula": "FeTe2", "space_group": "Pnnm", "property": "relaxed structure and ground state", "method": {"name": "r²SCAN", "program": "VASP 6.6.1", "in_general": "The crystal is relaxed with density functional theory in VASP, a plane-wave PAW code, using r²SCAN, a meta-GGA functional, with spin. DFT starts from a learned potential's guess (PET-MAD or PET-OMat) where that lies near the starting structure, and from the starting structure too where the guess goes far. A few collinear magnetic orders are tried wherever a moment survives, and the relaxation keeps the starting symmetry unless such an order lowers it. All this is at 0 K, for perfectly ordered crystals, without zero-point energy, spin–orbit coupling, a Hubbard U or long-range dispersion forces. VASP gives the energies, forces and stresses, and our own optimiser moves the atoms and the cell, with the stress corrected for the finite cutoff.", "caveats": ["Spin–orbit coupling, which is left out, may narrow or close this gap. In our tests on 257 tellurides, pooled over methods from PBE and r²SCAN to hybrids and G₀W₀, it took 0.2 eV off the gap in the median, and up to 0.6."]}, "values": {"volume_Å3_per_atom": 21.17, "density_g_per_cm3": 8.13, "formation_energy_eV_per_atom": -0.068, "cohesive_energy_eV_per_atom": 3.13, "band_gap_eV": 0.43, "least_direct_gap_eV": 0.9, "magnetic_order": "none"}, "structure": {"cell": {"a": 5.246, "b": 6.244, "c": 3.879}, "sites": [["Fe", "2a", 0, 0, 0], ["Te", "4g", 0.2245, 0.3628, 0]], "relaxed_in": "r²SCAN", "starting_structure": "a calculated one from the Materials Project", "before_relaxation": {"space_group": "Pnnm", "cell": {"a": 5.244, "b": 6.243, "c": 3.874}, "sites": [["Fe", "2a", 0, 0, 0], ["Te", "4g", 0.2243, 0.3628, 0]]}}, "notes_on_the_results": {"notes": ["Relaxed FeTe₂: space group Pnnm, 6 atoms in the primitive cell, 21.17 Å³ per atom, 8.13 g/cm³", "Neighbours: Fe has 6 Te (2 at 2.55 and 4 at 2.57 Å) [FeTe₆ octahedron, angles 82 to 98°]. Te has 3 Fe (1 at 2.55 and 2 at 2.57 Å) and 1 Te at 2.91 Å. The shortest Fe–Fe distance is 3.88 Å.", "Formation energy: −0.068 eV per atom, from ferromagnetic bcc Fe (space group Im-3m) and trigonal Te (space group P3_121).", "Magnetism: no moments.", "This is the lowest state found from seven collinear starts. On the structure relaxed from parallel spins, rougher runs with fewer k-points give the states these energies in meV per Fe: no moments, 0; parallel (1.9 μB on Fe), +333. With each relaxed and with the full k-points, the best magnetic state is antiferromagnetic, with moments of up to 3.1 μB, and lies 15.2 meV per Fe higher. In the list, the state at +333 is a metal.", "Band gap (r²SCAN): 0.43 eV, indirect, from a point near k = (0.29, 0, 0) to the zone-boundary point k = (0, 0.5, 0.5). The least direct gap is 0.90 eV, at a point near k = (0.2, 0, 0). Spin–orbit coupling, which is left out, may narrow or close this gap. In our tests on 257 tellurides, pooled over methods from PBE and r²SCAN to hybrids and G₀W₀, it took 0.2 eV off the gap in the median, and up to 0.6. Here k is in the reciprocal axes of the conventional cell."]}, "run_times": {"this_calculation": ["The learned potential PET-OMat, first guess at the structure, which DFT may not use (6 atoms): 9 s on 4 vCPUs (AMD EPYC).", "VASP, r²SCAN single point, 10 runs: from 1.9 min (6 atoms, 72 k-points, light settings) to 29 min (12 atoms, 105 k-points, spin-polarised, light settings) on 4 vCPUs, summing to 74 min.", "VASP, r²SCAN single point, 3 runs (spin-polarised): from 4.2 min (6 atoms, 280 k-points) to 25 min (12 atoms, 90 k-points, light settings) on 16 vCPUs (AMD EPYC), summing to 38 min.", "The learned potential PET-OMat, finite-difference Hessian to precondition DFT's relaxation, 5 runs (6 atoms): 9 to 13 s each on 4 vCPUs (Intel Xeon), summing to 53 s.", "VASP, r²SCAN relaxation, 5 runs (6 atoms, spin-polarised): from 3.3 min (160 k-points, 3 steps) to 14 min (160 k-points, 5 steps) on 16 vCPUs, summing to 40 min.", "VASP, r²SCAN single point with band energies (6 atoms, 160 k-points, bands at 208 k-points): 9.8 min on 4 vCPUs (AMD EPYC).", "Together these used 26 vCPU-hours."]}}